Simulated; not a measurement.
{"formula": "InGa7Sb8", "space_group": "F-43m", "property": "refractive index and optical absorption", "method": {"name": "r²SCAN+rVV10 by independent particles, moved to HSE06's gap, without excitons, local fields, phonons or spin–orbit coupling", "program": "dft", "known_error": "In our test on PbTe, whose gap spin–orbit coupling nearly closes, this method falsely made it a solar cell of 28% efficiency."}, "notes": ["The remaining notes are on the crystal's structure and ground state.", "With spin–orbit coupling a gap in r²SCAN+rVV10 is usually too narrow, so it needn't be nearer the real one than the gap without."], "caution": "Some of these results are doubtful; see the notes after them.", "values": {"refractive_index_at_long_wavelengths": 3.76, "electronic_permittivity": 14.1, "refractive_index_at_589_nm": 5.28, "abbe_number": null, "onset_of_direct_absorption_at_1_per_μm_eV": 0.69, "onset_above_band_gap_eV": 0.07, "onset_of_direct_absorption_at_10_per_μm_eV": 1.92, "direct_absorption_at_589_nm_per_μm": 24, "efficiency_of_an_ideal_solar_cell_0.5_μm_thick_by_direct_absorption_percent": 18.0}, "structure": {"cell": {"a": 12.317}, "sites": [["In", "4a", 0, 0, 0], ["Ga", "4b", 0.5, 0.5, 0.5], ["Ga", "24g", 0.0002, 0.25, 0.25], ["Sb", "16e", 0.375, 0.375, 0.375], ["Sb", "16e", 0.8707, 0.8707, 0.8707]], "relaxed_in": "r²SCAN+rVV10", "starting_structure": "an ordered model of a disordered alloy, made by putting other elements into a structure from the Materials Project or the Crystallography Open Database and relaxing it with the learned potential PET-OMat"}, "ground_state": {"method": "r²SCAN+rVV10", "program": "dft", "energy_above_hull_meV_per_atom": 10, "magnetic_order": "none"}, "notes_on_the_results": {"notes": ["Spin–orbit coupling takes much of HSE06's gap, so this spectrum, which lacks it, may be far from the real one.", "Every transition is moved up by 0.35 eV, which makes the least direct gap 0.62 eV, as in HSE06. That is also its band gap.", "The transition across r²SCAN+rVV10's least direct gap, at Γ, is allowed: its Kane energy 2|p|²/m is 13.06 eV, as a mean over polarisations. That is summed over the 3 transitions within about 0.03 eV of the lowest.", "Up to 8 eV, the mean ε₂, smoothed, has peaks of 16 at 2.3 eV and 28 at 4.2 eV.", "Light of 589 nm lies above the direct gap, so the index there is the real part of a complex one, which we haven't tested and which can change fast with the wavelength. The index doesn't rise from 656 nm to 486, where it is 4.60 and 3.89, so it has no Abbe number.", "Sunlight (AM1.5G) offers 61.7 mA/cm² above the band gap of 0.62 eV, of which a film 500 nm thick on a mirror, with no reflection at its front, absorbs 57.0. With only the radiative loss of a perfect absorber with that gap, a film's efficiency would be 18.0%. That is as uncertain as the absorption near the edge.", "The shift exceeds the gap that it corrects, so the strength of the absorption near the edge is uncertain.", "Spin–orbit coupling, which is left out, narrows the band gap by 0.25 eV, and may move the onsets by as much. A solar cell's efficiency could be far from this one.", "The onsets share the error of HSE06's gap. In our tests on 27 semiconductors to which it gave under 1 eV, HSE06 missed the measured gap by 0.2 eV on average.", "The remaining notes are on the crystal's structure and ground state.", "In r²SCAN+rVV10, a gap as narrow as this crystal's is often half the real one, or less."]}, "run_times": {"this_property": ["HSE06 single point (16 atoms, 3×3×3 k-mesh): 22 s on 16 vCPUs (AMD EPYC).", "HSE06 single point with band energies (16 atoms, 3×3×3 k-mesh, bands at 2 k-points): 44 s on 16 vCPUs (AMD EPYC).", "r²SCAN+rVV10 single point with independent-particle optics, 2 runs (16 atoms, 4×4×4 k-mesh): 36 s (1 k-point for the optics, 21 empty bands) and 18 min (83 empty bands) on 4 vCPUs.", "Together these used 92 vCPU-minutes."]}}